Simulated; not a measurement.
{"formula": "YSi3", "space_group": "I4/mmm", "property": "lattice thermal conductivity", "of": {"temperature_K": 600}, "method": {"name": "the phonons' Boltzmann equation with three-phonon, four-phonon and isotope scattering but none by electrons, and wave-like tunnelling between branches, on forces from r²SCAN", "program": "The DFT code, phono3py 4.13 and FourPhonon 1.3, with our own scripts for the force constants", "known_error": "In our test on six metals, against the lattice's part in published calculations that have the electrons' scattering, three came within 15% and three were about 2 to 4 times too high, and four carbides and nitrides that we checked for their high values were 4 to 9 times too high."}, "notes": ["The conductivity is a mean over directions, for the perfect lattice as it is at 0 K, whether or not that survives to this temperature.", "The force constants were fitted to the forces in 68 randomly displaced supercells, without the long-range forces of Born charges, which need a gap.", "In r²SCAN the crystal has no gap, or one of under 0.1 eV. Heat that electrons carry, which is most of a good metal's, is left out, and so is their scattering of phonons. In our test, InAs, InSb and black phosphorus, whose calculated gaps are under 0.1 eV, came within 13% of their measured conductivities. Cu, TiC and θ-TaN came within 15% of the lattice's part in published calculations that have that scattering, but W was 4 times as high. Al was about 2 to 3.5 times as high as published even without it. TiN, HfN, TaC and NbC, which were checked for their high values, were 4 to 9 times as high as published lattice parts.", "The strongest bonds set the cubic forces' share, which says little of a loosely held atom.", "The carriers' medians are weighted by the heat that each mode carries, and that of the free path needn't be the product of the other two. These medians follow whichever modes still carry the heat, so more scattering can raise them.", "Branches are counted from the lowest at each wavevector.", "The phonons' mesh has 490 wavevectors, and a listed mode's share of the heat is that of all its equivalent wavevectors together. The modes nearest Γ also stand for the longer waves that the mesh misses, so their shares, and those of the lowest frequencies, depend on the mesh.", "Tunnelling between branches is in the conductivity, and is left out of the shares of the heat and of the medians. Tunnelling isn't calculated again for any figure in grains, with one isotope or without four-phonon scattering.", "The grains' walls are taken to scatter every phonon.", "The heat capacity and the diffusivity too are the vibrations' alone.", "The supercells' electrons are smeared by 0.2 eV, which weakens any anomaly that comes from the Fermi surface.", "Wavevectors q are in the reciprocal axes of the conventional cell.", "The remaining notes are on the crystal's structure and ground state.", "A real form can lie above another if it is made at high pressure or temperature. DFT can also misrank two forms, as r²SCAN puts rutile above anatase, and hcp Co above bcc."], "caution": "Some of these results are doubtful; see the notes after them.", "values": {"conductivity_W_per_m_K": 1.7, "conductivity_by_axis_W_per_m_K": {"a": 1.7, "b": 1.7, "c": 1.8}, "isotopically_pure_conductivity_W_per_m_K": 1.7, "conductivity_in_100_nm_grains_W_per_m_K": 1.5, "lattice_thermal_diffusivity_mm2_per_s": 0.76, "isochoric_heat_capacity_MJ_per_m3_K": 2.28, "heat_carriers": {"median_free_path_nm": 9.0, "median_speed_km_per_s": 3.2, "median_lifetime_ps": 2.3, "percent_of_heat_capacity_that_carries_half_the_heat": 0.84}, "frequency_below_which_heat_is_carried_cm-1": {"50%": 67, "90%": 176}, "percent_of_heat_by_frequency_cm-1": {"0 to 25": 8, "25 to 50": 24, "50 to 75": 24, "75 to 100": 16, "100 to 125": 10, "125 to 150": 5, "150 to 175": 3, "175 to 200": 2, "200 to 225": 2, "225 to 250": 2, "over 250": 4}, "percent_of_heat_by_branch": {"1": 20, "2": 22, "3": 28, "4": 2, "5": 1, "6": 3, "7 to 48": 24}, "modes_that_carry_the_most_heat": [{"branch": 3, "at": "q = (0, 0, 1/5)", "equivalent_wavevectors": 2, "frequency_cm-1": 41, "speed_km_per_s": 6.5, "lifetime_ps": 22, "percent_of_heat": 6.7}, {"branch": 3, "at": "q = (1/7, 0, 1/5)", "equivalent_wavevectors": 8, "frequency_cm-1": 56, "speed_km_per_s": 6.0, "lifetime_ps": 4.8, "percent_of_heat": 4.6}, {"branch": 3, "at": "q = (1/7, 0, 0)", "equivalent_wavevectors": 4, "frequency_cm-1": 39, "speed_km_per_s": 5.6, "lifetime_ps": 8.0, "percent_of_heat": 4.0}, {"branch": 1, "at": "q = (1/7, 0, 0)", "equivalent_wavevectors": 4, "frequency_cm-1": 23, "speed_km_per_s": 3.4, "lifetime_ps": 21, "percent_of_heat": 3.8}, {"branch": 2, "at": "q = (1/7, 0, 1/5)", "equivalent_wavevectors": 8, "frequency_cm-1": 33, "speed_km_per_s": 3.5, "lifetime_ps": 10, "percent_of_heat": 3.3}, {"branch": 1, "at": "q = (1/7, 0, 1/5)", "equivalent_wavevectors": 8, "frequency_cm-1": 32, "speed_km_per_s": 3.5, "lifetime_ps": 7.7, "percent_of_heat": 2.5}, {"branch": 3, "at": "q = (1/7, 1/7, 1/5)", "equivalent_wavevectors": 8, "frequency_cm-1": 67, "speed_km_per_s": 5.6, "lifetime_ps": 3.3, "percent_of_heat": 2.4}, {"branch": 2, "at": "q = (1/7, 0, 0)", "equivalent_wavevectors": 4, "frequency_cm-1": 25, "speed_km_per_s": 3.7, "lifetime_ps": 9.7, "percent_of_heat": 2.1}], "heat_capacity_weighted_anharmonic_linewidth_percent_of_frequency": 5.3, "that_linewidth_without_four_phonon_scattering_percent": 3.4, "cubic_forces_at_classical_thermal_displacements_percent_of_harmonic": 29, "four_phonon_percent_of_heat_carrying_phonons_scattering": 12, "tunnelling_percent_of_conductivity": 19}, "structure": {"cell": {"a": 7.213, "c": 10.865}, "sites": [["Y", "4d", 0, 0.5, 0.25], ["Y", "4e", 0, 0, 0.1707], ["Si", "8i", 0.3287, 0, 0], ["Si", "16m", 0.187, 0.187, 0.3896]], "relaxed_in": "r²SCAN", "starting_structure": "a calculated one from the Materials Project"}, "ground_state": {"method": "r²SCAN", "program": "dft", "energy_above_hull_meV_per_atom": 161, "magnetic_order": "none"}, "notes_on_the_results": {"notes": ["The conductivity would be 12% higher without four-phonon scattering, and unchanged in the relaxation-time approximation.", "Our own correction for the longest sound waves, which phono3py's mesh samples poorly, gives 12% of the conductivity.", "At 600 K its phonons are strongly damped. Heat then also shifts their frequencies, which is left out, and can change the value by a third or more.", "A separate calculation of its harmonic spectrum, by frozen waves, found no imaginary mode at its own wavevectors.", "The remaining notes are on the crystal's structure and ground state.", "Another structure of this formula, one built by analogy with a form of YGe₃, in space group Cmcm, lies 19 meV per atom below the crystal."]}, "run_times": {"this_property": ["Drawing of randomly displaced supercells: 1 s on 4 vCPUs (AMD EPYC).", "r²SCAN single point, 72 runs: from 13 s (64 atoms, 16 k-points) to 73 s (80 atoms, 50 k-points) on 16 vCPUs, summing to 32 min.", "phono3py and FourPhonon, phonon Boltzmann transport with three-phonon scattering and randomly sampled four-phonon processes, after a fit of force constants to given forces (16 atoms, 490 three-phonon q-points): 3.7 min on 16 vCPUs (AMD EPYC).", "Together these used 9.6 vCPU-hours."]}}